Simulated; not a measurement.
{"formula": "Pr(SO4)Cl", "space_group": "P2_1/c", "property": "elastic stiffness", "method": {"name": "r²SCAN, from the stresses under strains of about 1% with the atoms relaxed, at 0 K", "program": "our DFT code", "known_error": "In our tests of r²SCAN on semiconductors and insulators without moments, the bulk modulus was typically 6% from the measured one (167 crystals), and the shear modulus 4%, mostly too high (57)."}, "notes": ["The constants are the independent ones, in Voigt's notation, with x along a and y in the plane of a and b.", "The first three moduli are a polycrystal's, as Hill's means of Reuss's and Voigt's bounds, and they give the sound speeds and the Debye temperature. The hydrostatic bulk modulus is a single crystal's, in the limit of zero pressure. The minimum conductivity is Cahill's estimate of what vibrations alone would carry in the same solid fully disordered, at high temperature, and isn't the crystal's.", "An elastically stable crystal can still have unstable vibrations.", "With 4f held in the core, any softening from those electrons' order or their response to a strain is left out. In our tests on 19 such crystals of trivalent lanthanides, eight of them elements, the bulk modulus was typically 4% from the measured one.", "The remaining notes are on the crystal's structure and ground state.", "Pr is calculated as trivalent, with its 4f electrons held in the core, so their moment and levels are left out. Its PAW file is pslibrary's, regenerated with an added f projector that was set by agreement with VASP.", "Pr's filled 4f level can really lie above the anions' bands, and narrow the gap greatly.", "The gap in r²SCAN is usually too narrow, unless a real 4f level lies inside it."], "values": {"bulk_modulus_GPa": 62.2, "shear_modulus_GPa": 29.8, "young_modulus_GPa": 77.1, "poisson_ratio": 0.29, "elastically_stable": true, "elastic_constants_GPa": {"C11": 113, "C12": 47.3, "C13": 42.8, "C22": 116, "C23": 43.0, "C33": 79.9, "C44": 30.6, "C55": 28.5, "C66": 34.1, "C15": 5.3, "C25": 9.1, "C35": 3.7, "C46": -4.9}, "density_g_per_cm3": 4.24, "hydrostatic_bulk_modulus_GPa": 60.6, "bulk_modulus_bounds_GPa": [60.6, 63.8], "shear_modulus_bounds_GPa": [29.2, 30.3], "universal_anisotropy_index": 0.24, "bulk_over_shear_modulus": 2.09, "young_moduli_along_x_y_z_GPa": [83.6, 84.5, 57.1], "linear_compressibilities_along_x_y_z_per_TPa": [4.15, 4.15, 8.2], "longitudinal_sound_speed_km_per_s": 4.9, "transverse_sound_speed_km_per_s": 2.65, "mean_sound_speed_km_per_s": 2.96, "debye_temperature_K": 355, "minimum_lattice_thermal_conductivity_W_per_m_K": 0.92}, "structure": {"cell": {"a": 6.702, "b": 8.12, "c": 8.584, "beta": 114.07}, "sites": [["Pr", "4e", 0.1141, 0.1954, 0.2243], ["S", "4e", 0.278, 0.583, 0.0652], ["Cl", "4e", 0.2324, 0.0358, 0.9717], ["O", "4e", 0.1273, 0.6854, 0.112], ["O", "4e", 0.1768, 0.5821, 0.8726], ["O", "4e", 0.2892, 0.0877, 0.6236], ["O", "4e", 0.494, 0.6573, 0.1266]], "relaxed_in": "r²SCAN", "starting_structure": "a calculated one from the Materials Project"}, "ground_state": {"method": "r²SCAN", "program": "our DFT code", "energy_above_hull_meV_per_atom": 0, "magnetic_order_without_4f_moments": "none"}, "run_times": {"this_property": ["Our DFT code, r²SCAN relaxation in a fixed cell for the elastic constants, 9 runs (28 atoms, 48 k-points): from 19 s (4 steps) to 36 s (7 steps) on 16 vCPUs (AMD EPYC), summing to 4.3 min."]}}